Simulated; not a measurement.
{"material": "amorphous Ga₀.₆Al₀.₄O₁.₅ on monolayer MoTe₂", "family": "amorphous insulators on monolayer channels", "design": {"channel": "MoTe2", "host": "Ga", "guest": "Al", "share": 0.4, "nitrogen": 0}, "what": "one periodic stack of amorphous Ga₀.₆Al₀.₄O₁.₅ and monolayer MoTe₂, with two interfaces", "formula": "Al27Ga41Mo12H8O106Te24", "method": "A stack is periodic, with one perfect trigonal prismatic sheet of 12 formula units between the two faces of a film of the insulator. The film was melted and quenched alone by the learned potential PET-MAD, with every mass set to 25 u, and four hydrogens on each face, which extra anions balance (two H₂O in an oxide). Restraints kept it within 21 Å, the anions apart, and each hydrogen on an anion near its face. That potential, with D3's dispersion, laid the sheet on the film and set the stack's height. Then r²SCAN+rVV10 relaxed its atoms for up to about eight steps at Γ, and r²SCAN at one other k-point lined up the sheet and the film's middle by the potentials at their atoms. The insulator's edges are medians over 6 cells of the glass alone, which PET-MAD quenched and r²SCAN relaxed. They are from PBE0 with 1/ε∞ of exact exchange, in one snapshot of PET-MAD's zero-point and 300 K vibrations. The sheet is cut from the 2H crystal, as r²SCAN+rVV10 relaxes that. Its edges are the free sheet's in HSE06, each moved as spin–orbit coupling moves r²SCAN's. The code is our DFT code, but for the crystal, the spin–orbit shifts and the glass's ε∞, which are VASP's.", "check_against_measurements": {"summary": "This method failed its check, against 20 barriers for holes by photoemission on MoS₂ and WS₂ of one or more layers. A change of insulator was 1.31 eV off (root mean square), where 0.5 was allowed and predicting no change gives 1.28. The values were 1.0 eV off, and the worst, one each of TiO₂ and ZnO, 2.5 eV. Three changes of channel on silica were 0.95 eV off, against 0.57. Six conduction edges by internal photoemission were from 0.4 eV too low to 1.4 eV too high. These figures are from before hydrogen was tethered to the anions in the melt. The channel's gap, which the barrier for electrons subtracts, is unchecked, as are the density, the permittivity and the bonds.", "properties": {}}, "caveats": ["The barriers rest on the dipoles of the film's faces, which the potential and the assumed amount of hydrogen set, and the standard errors leave that out. The potential feels no long-range field, and nothing keeps a film unpolarised. So a stack's barriers are for the film's middle, between faces whose own can differ by 2 eV. An insulator that is grown on a sheet may meet it quite differently, and its screening of the sheet's gap isn't included.", "A stack has a gap if r²SCAN gives it over 0.3 eV at its one k-point. The others are averaged in, and the mean is unsound if they are the majority.", "By our own rule, a cell is partly crystallised if its cations' strongest Bragg peak is over half a perfect crystal's. Glassy ones have 0.15 to 0.4 of it, and some lie between.", "The hybrid's gaps of these glasses can miss those of real films by about 2 eV either way. Silica's is 9.9 eV against a measured 8.9 (Afanas'ev and Stesmans, 2000).", "The quick quench leaves defects in some films, such as molecules of water, or silicon with under four anions."], "this_stack": {"electron_barrier_ev": 0.248, "hole_barrier_ev": 3.762, "r2scan_gap_at_one_k_point_ev": 1.315}, "mean_of_all_stacks": {"electron_barrier_ev": 0.265, "hole_barrier_ev": 3.745, "percent_with_a_gap": 100.0}, "partly_crystallised": false, "strongest_bragg_peak_of_the_cations": 0.177, "closest_pair_across_without_hydrogen": {"atoms": "Te–O", "angstrom": 2.98}, "hydrogens_on_no_anion": 0, "oxygens_with_two_or_more_hydrogens": 0, "quench_ps": 15.3, "structure_from_learned_potential": {"lattice_angstrom": [[12.271, 0.0, 0.0], [-6.135, 10.627, 0.0], [0.0, 0.0, 26.89]], "sites_fractional": [["Mo", 0.1472, 0.6417, 0.0611], ["Te", 0.8139, 0.3072, 0.9944], ["Te", 0.8157, 0.3126, 0.1264], ["Mo", 0.3154, 0.9778, 0.0616], ["Te", 0.9834, 0.6468, 0.9944], ["Te", 0.9802, 0.6415, 0.1279], ["Mo", 0.1478, 0.1426, 0.0615], ["Te", 0.8163, 0.8111, 0.9951], ["Te", 0.814, 0.8084, 0.1291], ["Mo", 0.3156, 0.477, 0.0614], ["Te", 0.9808, 0.1416, 0.995], ["Te", 0.9822, 0.1439, 0.1288], ["Mo", 0.4841, 0.8101, 0.0618], ["Te", 0.1491, 0.476, 0.9943], ["Te", 0.1484, 0.4763, 0.1283], ["Mo", 0.4795, 0.3065, 0.0592], ["Te", 0.1482, 0.9764, 0.9948], ["Te", 0.1494, 0.9773, 0.129], ["Mo", 0.6481, 0.643, 0.0611], ["Te", 0.3126, 0.309, 0.9938], ["Te", 0.316, 0.3094, 0.1275], ["Mo", 0.8152, 0.9768, 0.0623], ["Te", 0.4822, 0.6432, 0.9945], ["Te", 0.4824, 0.6429, 0.1287], ["Mo", 0.6472, 0.142, 0.0613], ["Te", 0.3168, 0.8108, 0.9961], ["Te", 0.3147, 0.8089, 0.1274], ["Mo", 0.8152, 0.4773, 0.0595], ["Te", 0.4815, 0.1404, 0.9934], ["Te", 0.4816, 0.1439, 0.1283], ["Mo", 0.9826, 0.8109, 0.0622], ["Te", 0.6474, 0.4764, 0.9932], ["Te", 0.6451, 0.4714, 0.125], ["Mo", 0.9823, 0.3096, 0.0611], ["Te", 0.6497, 0.9763, 0.9949], ["Te", 0.6486, 0.9773, 0.1291], ["O", 0.9199, 0.4872, 0.3867], ["Ga", 0.2083, 0.3461, 0.3885], ["O", 0.5096, 0.128, 0.5469], ["O", 0.0955, 0.4663, 0.3047], ["Ga", 0.4599, 0.3102, 0.7563], ["Al", 0.3102, 0.6004, 0.4201], ["O", 0.2572, 0.6688, 0.3752], ["O", 0.3749, 0.3444, 0.7094], ["O", 0.3223, 0.0741, 0.2953], ["O", 0.1482, 0.8945, 0.7815], ["O", 0.7328, 0.922, 0.7689], ["Ga", 0.26, 0.1224, 0.354], ["O", 0.133, 0.7967, 0.4333], ["Ga", 0.0546, 0.725, 0.6608], ["O", 0.902, 0.2091, 0.6909], ["Ga", 0.4805, 0.4003, 0.4065], ["O", 0.6691, 0.8861, 0.574], ["Al", 0.8176, 0.9909, 0.6023], ["Ga", 0.8203, 0.2465, 0.5381], ["Ga", 0.8988, 0.3261, 0.7365], ["Ga", 0.0306, 0.9965, 0.5213], ["O", 0.38, 0.8843, 0.4249], ["O", 0.9226, 0.0923, 0.8436], ["O", 0.4577, 0.6427, 0.5581], ["O", 0.6152, 0.0064, 0.8462], ["Al", 0.9612, 0.238, 0.4543], ["Al", 0.099, 0.0168, 0.6372], ["O", 0.1679, 0.2078, 0.3521], ["O", 0.1858, 0.831, 0.3322], ["O", 0.3469, 0.5742, 0.6503], ["O", 0.6915, 0.4549, 0.3264], ["O", 0.7343, 0.579, 0.2222], ["O", 0.732, 0.5178, 0.6841], ["O", 0.4569, 0.6423, 0.45], ["O", 0.8654, 0.2246, 0.7925], ["Al", 0.4369, 0.6372, 0.7053], ["O", 0.9384, 0.0913, 0.2983], ["O", 0.2214, 0.5618, 0.4721], ["Ga", 0.0197, 0.2577, 0.8189], ["O", 0.3519, 0.9878, 0.8348], ["O", 0.4209, 0.4179, 0.6112], ["Ga", 0.7924, 0.9839, 0.4111], ["O", 0.6289, 0.148, 0.6453], ["O", 0.3079, 0.0486, 0.4036], ["O", 0.0145, 0.8659, 0.4814], ["O", 0.1417, 0.0586, 0.8509], ["Al", 0.9961, 0.5671, 0.7619], ["O", 0.8551, 0.5778, 0.4682], ["Ga", 0.6877, 0.531, 0.467], ["O", 0.1661, 0.0958, 0.4776], ["Ga", 0.7118, 0.6585, 0.676], ["O", 0.3952, 0.6673, 0.2788], ["O", 0.5615, 0.7651, 0.3544], ["Al", 0.8218, 0.7089, 0.2591], ["O", 0.8277, 0.1828, 0.2219], ["Ga", 0.7162, 0.414, 0.7357], ["O", 0.1053, 0.2723, 0.4925], ["O", 0.1301, 0.4325, 0.8344], ["O", 0.8349, 0.7851, 0.7145], ["O", 0.3217, 0.5069, 0.3674], ["Ga", 0.1432, 0.4359, 0.5155], ["Al", 0.9707, 0.7328, 0.4446], ["O", 0.0684, 0.3551, 0.404], ["O", 0.7505, 0.9668, 0.6687], ["Al", 0.5048, 0.8056, 0.5642], ["O", 0.0259, 0.0559, 0.7446], ["O", 0.958, 0.0207, 0.6368], ["O", 0.2453, 0.7183, 0.8751], ["Ga", 0.5617, 0.2857, 0.3261], ["O", 0.3503, 0.8188, 0.7761], ["Ga", 0.8116, 0.91, 0.2956], ["O", 0.8372, 0.2695, 0.4223], ["O", 0.6041, 0.4385, 0.7833], ["O", 0.506, 0.5112, 0.2883], ["O", 0.4023, 0.1819, 0.6192], ["Ga", 0.8609, 0.4153, 0.4569], ["O", 0.823, 0.1394, 0.5919], ["Ga", 0.3291, 0.0987, 0.5538], ["Al", 0.7238, 0.953, 0.5123], ["O", 0.5854, 0.1771, 0.3623], ["Ga", 0.2615, 0.6526, 0.6192], ["O", 0.3738, 0.7985, 0.5908], ["O", 0.5412, 0.8995, 0.5089], ["O", 0.3685, 0.9914, 0.6955], ["O", 0.9117, 0.7193, 0.3837], ["O", 0.9933, 0.681, 0.7259], ["O", 0.833, 0.2456, 0.3266], ["Al", 0.5752, 0.9157, 0.3372], ["Ga", 0.3401, 0.8358, 0.7059], ["Ga", 0.5683, 0.2241, 0.6028], ["Ga", 0.9983, 0.8357, 0.7411], ["O", 0.2924, 0.9656, 0.508], ["Ga", 0.6278, 0.9119, 0.7147], ["O", 0.73, 0.3194, 0.5028], ["O", 0.2013, 0.7127, 0.6701], ["O", 0.9714, 0.4728, 0.9051], ["O", 0.8083, 0.3533, 0.6868], ["O", 0.3181, 0.4207, 0.5278], ["Ga", 0.5526, 0.2396, 0.4904], ["O", 0.9658, 0.3717, 0.4988], ["O", 0.0809, 0.6445, 0.8144], ["Ga", 0.9119, 0.061, 0.6976], ["Al", 0.2459, 0.039, 0.8139], ["Al", 0.3203, 0.9251, 0.2953], ["Ga", 0.5882, 0.5042, 0.5852], ["O", 0.1918, 0.5001, 0.5808], ["O", 0.8477, 0.4398, 0.776], ["Al", 0.1905, 0.9621, 0.4582], ["Al", 0.1909, 0.4634, 0.7692], ["Ga", 0.4844, 0.9687, 0.8053], ["Al", 0.341, 0.5005, 0.5913], ["O", 0.5933, 0.0325, 0.7464], ["O", 0.4468, 0.9455, 0.3348], ["O", 0.088, 0.9843, 0.3545], ["Al", 0.5327, 0.6692, 0.2969], ["O", 0.8414, 0.9115, 0.3629], ["Al", 0.3566, 0.2812, 0.6486], ["O", 0.6924, 0.7413, 0.2765], ["Ga", 0.4376, 0.9582, 0.4904], ["O", 0.8098, 0.1149, 0.491], ["O", 0.0625, 0.4723, 0.7414], ["O", 0.9525, 0.1145, 0.4128], ["O", 0.0791, 0.8865, 0.6728], ["O", 0.8339, 0.3432, 0.5957], ["O", 0.5912, 0.368, 0.4421], ["Ga", 0.2214, 0.8081, 0.8152], ["O", 0.6514, 0.3974, 0.5959], ["O", 0.3336, 0.8759, 0.2376], ["Ga", 0.8519, 0.5651, 0.3497], ["Ga", 0.7596, 0.0543, 0.8132], ["O", 0.1975, 0.1671, 0.6652], ["Ga", 0.5306, 0.1062, 0.7017], ["Ga", 0.0192, 0.8242, 0.3285], ["Ga", 0.983, 0.391, 0.3549], ["Ga", 0.6201, 0.4592, 0.2602], ["O", 0.8999, 0.8385, 0.801], ["O", 0.1519, 0.0306, 0.5748], ["O", 0.686, 0.6558, 0.6109], ["O", 0.6452, 0.6598, 0.8107], ["Ga", 0.8149, 0.4698, 0.6297], ["O", 0.6187, 0.5766, 0.411], ["Ga", 0.1056, 0.5553, 0.8649], ["O", 0.141, 0.2989, 0.7671], ["O", 0.5845, 0.5376, 0.5151], ["Ga", 0.2568, 0.5772, 0.3178], ["Al", 0.8287, 0.1366, 0.2822], ["O", 0.3416, 0.5673, 0.7562], ["O", 0.9201, 0.6642, 0.2939], ["Al", 0.4523, 0.0387, 0.3954], ["O", 0.4683, 0.7973, 0.6959], ["Ga", 0.995, 0.0002, 0.8197], ["Al", 0.7276, 0.1831, 0.3784], ["O", 0.7114, 0.8562, 0.4564], ["O", 0.3271, 0.3536, 0.4355], ["Al", 0.804, 0.2267, 0.642], ["O", 0.3083, 0.1742, 0.7761], ["O", 0.3916, 0.2424, 0.5131], ["O", 0.5312, 0.1056, 0.4521], ["Al", 0.0051, 0.0711, 0.3558], ["O", 0.5978, 0.6838, 0.7148], ["Al", 0.2582, 0.2667, 0.4924], ["O", 0.4243, 0.2918, 0.3532], ["O", 0.8802, 0.973, 0.5408], ["O", 0.6925, 0.9762, 0.2898], ["O", 0.6704, 0.0192, 0.3861], ["O", 0.5644, 0.2557, 0.7306], ["Al", 0.2374, 0.7948, 0.3906], ["Ga", 0.197, 0.2017, 0.734], ["O", 0.9566, 0.6159, 0.6152], ["Al", 0.7466, 0.7798, 0.7695], ["Al", 0.4504, 0.5596, 0.5045], ["O", 0.5345, 0.2889, 0.2592], ["O", 0.9327, 0.8668, 0.2715], ["Ga", 0.605, 0.7214, 0.4151], ["H", 0.357, 0.8117, 0.2373], ["H", 0.4326, 0.4392, 0.3021], ["H", 0.761, 0.2005, 0.2157], ["H", 0.377, 0.1424, 0.2724], ["H", 0.2888, 0.754, 0.9061], ["H", 0.559, 0.6389, 0.8056], ["H", 0.8998, 0.4699, 0.889], ["H", 0.6193, 0.5242, 0.7947]]}, "structure_after_r2scan": {"lattice_angstrom": [[12.271, 0.0, 0.0], [-6.135, 10.627, 0.0], [0.0, 0.0, 26.89]], "sites_fractional": [["Mo", 0.119, 0.6109, 0.0575], ["Te", 0.8004, 0.2921, 0.9961], ["Te", 0.8019, 0.2955, 0.1163], ["Mo", 0.3028, 0.9776, 0.0578], ["Te", 0.9704, 0.6317, 0.9881], ["Te", 0.9676, 0.6261, 0.1275], ["Mo", 0.1206, 0.1121, 0.0569], ["Te", 0.8036, 0.7954, 0.9973], ["Te", 0.802, 0.7946, 0.1192], ["Mo", 0.3036, 0.4773, 0.0574], ["Te", 0.9688, 0.127, 0.9874], ["Te", 0.9714, 0.1292, 0.1271], ["Mo", 0.4876, 0.7942, 0.058], ["Te", 0.1379, 0.4627, 0.9876], ["Te", 0.1357, 0.4602, 0.1273], ["Mo", 0.4831, 0.2918, 0.0554], ["Te", 0.1355, 0.9598, 0.9878], ["Te", 0.137, 0.9629, 0.1279], ["Mo", 0.6203, 0.6116, 0.0574], ["Te", 0.3014, 0.2943, 0.9954], ["Te", 0.3035, 0.2939, 0.1176], ["Mo", 0.8031, 0.9777, 0.058], ["Te", 0.4704, 0.6283, 0.9876], ["Te", 0.4702, 0.6267, 0.1278], ["Mo", 0.6183, 0.1101, 0.0574], ["Te", 0.3046, 0.7951, 0.9992], ["Te", 0.3027, 0.7932, 0.1182], ["Mo", 0.8022, 0.4772, 0.0564], ["Te", 0.4682, 0.1247, 0.9866], ["Te", 0.4693, 0.1286, 0.1273], ["Mo", 0.9853, 0.7955, 0.0587], ["Te", 0.6356, 0.4613, 0.9866], ["Te", 0.632, 0.4555, 0.1251], ["Mo", 0.9853, 0.2946, 0.0568], ["Te", 0.6369, 0.9605, 0.9877], ["Te", 0.6366, 0.962, 0.1281], ["O", 0.9207, 0.4887, 0.3875], ["Ga", 0.2107, 0.3497, 0.3897], ["O", 0.512, 0.1312, 0.5478], ["O", 0.0991, 0.4712, 0.3062], ["Ga", 0.4604, 0.3116, 0.7575], ["Al", 0.314, 0.6051, 0.4205], ["O", 0.2611, 0.6736, 0.3758], ["O", 0.3764, 0.3475, 0.7107], ["O", 0.3257, 0.0796, 0.297], ["O", 0.1499, 0.8951, 0.7832], ["O", 0.7348, 0.9246, 0.7701], ["Ga", 0.2625, 0.1257, 0.355], ["O", 0.1369, 0.8005, 0.4336], ["Ga", 0.0563, 0.7271, 0.6623], ["O", 0.9026, 0.21, 0.6922], ["Ga", 0.4833, 0.4043, 0.4069], ["O", 0.6716, 0.8887, 0.5749], ["Al", 0.8196, 0.9928, 0.6036], ["Ga", 0.8231, 0.2494, 0.5392], ["Ga", 0.9003, 0.3277, 0.7376], ["Ga", 0.0331, 0.0, 0.5216], ["O", 0.3843, 0.8884, 0.4252], ["O", 0.9245, 0.0947, 0.8445], ["O", 0.461, 0.6462, 0.5583], ["O", 0.6165, 0.0061, 0.847], ["Al", 0.963, 0.2405, 0.4552], ["Al", 0.1009, 0.0191, 0.6381], ["O", 0.1699, 0.2103, 0.3543], ["O", 0.1899, 0.8355, 0.3323], ["O", 0.3512, 0.5788, 0.6508], ["O", 0.6945, 0.4584, 0.3268], ["O", 0.7382, 0.5834, 0.2218], ["O", 0.7334, 0.5196, 0.6851], ["O", 0.4607, 0.6466, 0.4505], ["O", 0.8673, 0.2265, 0.7935], ["Al", 0.4391, 0.639, 0.7065], ["O", 0.9415, 0.0949, 0.3009], ["O", 0.2243, 0.5638, 0.4724], ["Ga", 0.0213, 0.2614, 0.8217], ["O", 0.3538, 0.9899, 0.836], ["O", 0.4233, 0.4206, 0.6123], ["Ga", 0.7931, 0.9867, 0.411], ["O", 0.6298, 0.1494, 0.6463], ["O", 0.311, 0.0516, 0.4045], ["O", 0.018, 0.8701, 0.4817], ["O", 0.1433, 0.0616, 0.8514], ["Al", 0.9972, 0.5685, 0.7635], ["O", 0.8583, 0.5813, 0.4691], ["Ga", 0.691, 0.5345, 0.4674], ["O", 0.1697, 0.1002, 0.4784], ["Ga", 0.7137, 0.6606, 0.6772], ["O", 0.3997, 0.6722, 0.2803], ["O", 0.5656, 0.77, 0.3545], ["Al", 0.8259, 0.7126, 0.2589], ["O", 0.8469, 0.1929, 0.222], ["Ga", 0.7168, 0.4151, 0.7366], ["O", 0.1079, 0.2755, 0.4935], ["O", 0.1321, 0.4342, 0.8353], ["O", 0.8367, 0.7867, 0.7157], ["O", 0.3236, 0.5101, 0.3685], ["Ga", 0.1457, 0.439, 0.5161], ["Al", 0.9748, 0.7364, 0.4452], ["O", 0.0692, 0.3562, 0.4048], ["O", 0.7516, 0.9679, 0.6701], ["Al", 0.5075, 0.809, 0.5648], ["O", 0.0271, 0.0558, 0.7454], ["O", 0.9597, 0.0227, 0.638], ["O", 0.2421, 0.7177, 0.8779], ["Ga", 0.564, 0.2902, 0.3262], ["O", 0.3503, 0.8196, 0.7783], ["Ga", 0.8162, 0.9145, 0.296], ["O", 0.8383, 0.2706, 0.4234], ["O", 0.6051, 0.4393, 0.7844], ["O", 0.5103, 0.5156, 0.2887], ["O", 0.4046, 0.1848, 0.6206], ["Ga", 0.863, 0.4175, 0.4572], ["O", 0.8252, 0.1413, 0.5934], ["Ga", 0.3314, 0.101, 0.5546], ["Al", 0.7267, 0.9565, 0.5131], ["O", 0.5879, 0.1816, 0.3631], ["Ga", 0.2642, 0.6556, 0.6202], ["O", 0.3769, 0.8018, 0.592], ["O", 0.5444, 0.904, 0.5098], ["O", 0.3688, 0.9909, 0.6966], ["O", 0.9154, 0.7223, 0.3844], ["O", 0.995, 0.6829, 0.7272], ["O", 0.8368, 0.25, 0.3272], ["Al", 0.5785, 0.9202, 0.336], ["Ga", 0.3405, 0.8357, 0.7083], ["Ga", 0.5699, 0.2263, 0.6039], ["Ga", 0.0004, 0.8382, 0.7428], ["O", 0.295, 0.9691, 0.5083], ["Ga", 0.6295, 0.9155, 0.7164], ["O", 0.7329, 0.323, 0.5036], ["O", 0.203, 0.7146, 0.6713], ["O", 0.9584, 0.4531, 0.8996], ["O", 0.8097, 0.3548, 0.6875], ["O", 0.3217, 0.4243, 0.5287], ["Ga", 0.5558, 0.2431, 0.4913], ["O", 0.9682, 0.3749, 0.4996], ["O", 0.0812, 0.6442, 0.816], ["Ga", 0.9132, 0.0622, 0.6989], ["Al", 0.2477, 0.0404, 0.8153], ["Al", 0.3234, 0.9302, 0.2945], ["Ga", 0.5906, 0.5066, 0.5857], ["O", 0.1952, 0.504, 0.5814], ["O", 0.8482, 0.4408, 0.7765], ["Al", 0.1932, 0.9658, 0.4584], ["Al", 0.1915, 0.4642, 0.7706], ["Ga", 0.4847, 0.9697, 0.8073], ["Al", 0.3445, 0.5043, 0.5919], ["O", 0.593, 0.0348, 0.7477], ["O", 0.4493, 0.9493, 0.3347], ["O", 0.0905, 0.9864, 0.3567], ["Al", 0.5374, 0.6733, 0.2968], ["O", 0.843, 0.9132, 0.3638], ["Al", 0.3585, 0.2839, 0.65], ["O", 0.6973, 0.7457, 0.2774], ["Ga", 0.4404, 0.9616, 0.4906], ["O", 0.8124, 0.119, 0.4929], ["O", 0.0635, 0.474, 0.7422], ["O", 0.9538, 0.1154, 0.4147], ["O", 0.0803, 0.8883, 0.6738], ["O", 0.8358, 0.3448, 0.5967], ["O", 0.5926, 0.3717, 0.4434], ["Ga", 0.2213, 0.8075, 0.8184], ["O", 0.6535, 0.3997, 0.5967], ["O", 0.333, 0.8936, 0.2346], ["Ga", 0.8542, 0.5686, 0.3501], ["Ga", 0.7625, 0.0575, 0.8152], ["O", 0.1993, 0.1694, 0.6663], ["Ga", 0.5306, 0.1072, 0.7026], ["Ga", 0.023, 0.828, 0.3284], ["Ga", 0.9855, 0.3939, 0.3555], ["Ga", 0.6236, 0.4625, 0.2589], ["O", 0.901, 0.8404, 0.802], ["O", 0.1542, 0.0341, 0.5757], ["O", 0.6884, 0.6581, 0.6119], ["O", 0.6503, 0.662, 0.8125], ["Ga", 0.8165, 0.4707, 0.631], ["O", 0.6217, 0.5805, 0.4119], ["Ga", 0.1033, 0.554, 0.8677], ["O", 0.1398, 0.2989, 0.7682], ["O", 0.5882, 0.5418, 0.5159], ["Ga", 0.2608, 0.5822, 0.3182], ["Al", 0.835, 0.1431, 0.2817], ["O", 0.3418, 0.568, 0.7566], ["O", 0.9232, 0.667, 0.2944], ["Al", 0.456, 0.0431, 0.3958], ["O", 0.47, 0.7992, 0.6981], ["Ga", 0.9958, 0.0012, 0.8216], ["Al", 0.7303, 0.1873, 0.3784], ["O", 0.713, 0.8602, 0.457], ["O", 0.3308, 0.3582, 0.4366], ["Al", 0.8051, 0.2279, 0.6433], ["O", 0.3092, 0.1754, 0.7769], ["O", 0.3942, 0.2453, 0.5143], ["O", 0.534, 0.1094, 0.4528], ["Al", 0.0076, 0.0729, 0.3576], ["O", 0.5997, 0.6847, 0.7162], ["Al", 0.2619, 0.2706, 0.4933], ["O", 0.4268, 0.2942, 0.3548], ["O", 0.8827, 0.9761, 0.5416], ["O", 0.6981, 0.9821, 0.2897], ["O", 0.6721, 0.023, 0.3859], ["O", 0.5643, 0.258, 0.73], ["Al", 0.2417, 0.8002, 0.3905], ["Ga", 0.1973, 0.2031, 0.7354], ["O", 0.9577, 0.6174, 0.6169], ["Al", 0.7477, 0.782, 0.7704], ["Al", 0.4535, 0.5626, 0.5047], ["O", 0.5349, 0.2928, 0.2599], ["O", 0.9373, 0.8705, 0.2728], ["Ga", 0.6087, 0.7258, 0.415], ["H", 0.3462, 0.8252, 0.2259], ["H", 0.4321, 0.4432, 0.299], ["H", 0.8383, 0.2642, 0.2133], ["H", 0.3768, 0.1466, 0.2731], ["H", 0.2785, 0.7527, 0.9105], ["H", 0.5638, 0.6423, 0.811], ["H", 0.8895, 0.457, 0.8839], ["H", 0.6211, 0.5246, 0.7963]]}, "definitions": "The barrier for holes is the channel's valence edge less the insulator's, and that for electrons is the insulator's conduction edge less the channel's. By our own rule, the glass's valence edge passes over one filled level for every 20 anions, which in oxides usually puts it 0.2 to 0.7 eV under the highest, and with nitrogen can put it further. Its conduction edge passes over up to as many empty levels that are spread over fewer than ten atoms.", "run_times": ["r²SCAN and HSE06 on the channel in our DFT code, 2 runs (3 to 12 atoms): 17 to 235 s each on 16 vCPUs (AMD EPYC, Intel Xeon).", "melt, quench and vibrations of the glass with PET-MAD, 6 runs (125 atoms): 1,431 to 3,516 s each on 4 vCPUs (AMD EPYC, Intel Xeon).", "r²SCAN relaxation of the glass in our DFT code, 6 runs (125 atoms): 185 to 654 s each on 16 vCPUs (AMD EPYC, Intel Xeon).", "levels of the glass in our DFT code, once with HSE06 and twice with dielectric-dependent PBE0, 6 runs (125 atoms): 289 to 630 s each on 16 vCPUs (AMD EPYC, Intel Xeon).", "melt and quench of the film with PET-MAD, 16 runs (182 atoms): 1,512 to 4,133 s each on 4 vCPUs (AMD EPYC, Intel Xeon).", "relaxation of the sheet on the film with PET-MAD and D3, 16 runs (218 atoms): 268 to 1,009 s each on 4 vCPUs (AMD EPYC, Intel Xeon).", "r²SCAN+rVV10 relaxation of the stack in our DFT code, 16 runs (218 atoms): 98 to 189 s each on 16 vCPUs (AMD EPYC, Intel Xeon)."]}